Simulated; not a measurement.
{"material": "amorphous Al₈₅W₁₅ oxide", "nominal_atomic_percent": {"Al": 31.19, "O": 63.3, "W": 5.5}, "how_its_cells_were_made": "The learned potential PET-MAD-S 1.6 cooled 6 melts of about 103 atoms (starting temperature 3000 to 3600 K) at 66 to 79 K/ps, with its pressure corrected to DFT's, to 45% of their starting temperature, and then to 300 K in a few ps. VASP, in r²SCAN+rVV10 without spin, then relaxed each glass's atoms and volume at 0 K. Springs kept the hot anions from pairing. So fast a quench leaves more disorder than a real glass has, and the composition may really crystallise or unmix.", "cell": "Number 6 of 6. One cell's values scatter about the glass's.", "atoms_in_the_cell": {"Al": 32, "O": 66, "W": 6}, "structure": {"method": "A learned potential's quench, last relaxed in r²SCAN+rVV10 by our DFT code.", "cubic_cell_side_angstrom": 10.658, "positions_angstrom": {"Al": [[3.52, 0.17, 9.31], [10.26, 9.85, 6.23], [6.56, 4.78, 1.47], [1.82, 5.83, 3.44], [0.75, 4.11, 8.5], [6.68, 10.65, 4.62], [0.64, 10.26, 0.08], [9.05, 1.7, 5.62], [7.36, 7.42, 1.16], [10.55, 4.84, 5.57], [0.44, 4.69, 1.15], [2.69, 3.11, 10.36], [6.83, 2.15, 2.13], [6.2, 7.76, 3.46], [3.59, 1.23, 2.46], [4.66, 5.87, 4.83], [3.57, 5.73, 0.79], [4.59, 2.09, 7.92], [3.2, 8.59, 3.26], [3.65, 10.49, 5.91], [7.03, 6.2, 9.1], [7.37, 5.07, 4.14], [7.03, 1.4, 7.21], [0.54, 2.81, 3.73], [5.54, 2.65, 4.73], [1.1, 1.93, 6.69], [7.22, 3.0, 9.65], [1.49, 0.05, 4.39], [3.26, 8.44, 10.07], [5.31, 10.02, 1.16], [3.6, 3.91, 2.65], [8.34, 4.52, 7.13]], "O": [[6.73, 1.61, 3.86], [6.58, 3.2, 0.58], [7.17, 8.93, 4.42], [4.2, 2.54, 3.62], [8.94, 8.73, 6.6], [2.7, 9.44, 4.72], [3.41, 7.41, 0.73], [8.11, 2.76, 6.74], [7.11, 10.37, 0.3], [2.12, 9.85, 9.86], [6.5, 6.65, 5.01], [8.52, 1.55, 1.7], [4.57, 9.68, 10.18], [0.33, 3.12, 1.99], [5.27, 6.35, 8.84], [10.09, 4.53, 7.44], [1.52, 2.6, 8.2], [0.94, 9.03, 7.13], [3.66, 9.99, 2.19], [4.25, 3.86, 7.67], [1.06, 4.0, 10.25], [3.14, 2.66, 1.36], [7.61, 10.6, 8.27], [3.65, 1.89, 9.51], [7.25, 3.86, 2.82], [7.48, 4.49, 8.74], [6.11, 8.54, 1.82], [6.19, 1.99, 8.68], [7.51, 7.96, 9.57], [0.44, 4.86, 3.83], [0.11, 6.42, 1.29], [0.59, 9.48, 1.64], [7.8, 0.45, 5.86], [0.68, 6.46, 6.06], [2.22, 5.07, 1.81], [7.68, 6.4, 7.34], [0.49, 1.31, 0.2], [4.03, 6.23, 6.44], [10.27, 0.92, 6.72], [10.55, 7.07, 8.75], [7.14, 6.37, 2.69], [9.37, 4.19, 0.6], [2.85, 7.52, 8.58], [1.72, 7.55, 3.1], [1.84, 1.36, 3.29], [8.7, 4.97, 5.34], [6.15, 8.67, 7.04], [6.97, 5.98, 0.23], [9.7, 7.49, 3.74], [5.78, 4.41, 4.85], [10.61, 9.98, 4.57], [5.48, 1.97, 6.34], [0.84, 3.25, 5.56], [4.8, 4.97, 1.81], [2.2, 0.87, 5.88], [1.93, 5.37, 7.98], [4.0, 0.26, 7.63], [4.48, 7.42, 3.77], [8.8, 2.16, 9.73], [9.87, 9.83, 9.81], [3.26, 5.05, 4.08], [5.39, 1.03, 1.75], [5.02, 10.44, 4.91], [9.66, 2.15, 4.13], [3.52, 4.73, 10.0], [8.87, 8.27, 1.27]], "W": [[7.4, 7.88, 6.2], [9.7, 2.38, 0.67], [3.84, 5.52, 8.1], [8.08, 9.68, 9.68], [1.14, 7.3, 7.61], [10.43, 7.91, 2.25]]}}, "density": {"method": "The volume that VASP's r²SCAN+rVV10 gave after the learned potential's quench.", "known_error": "It was 4% from the measured density (root mean square) in 45 oxide glasses and dense films.", "g_per_cm3": 4.15}, "thermal_conductivity": {"method": "Calculated by the harmonic theory of Allen and Feldman, in r²SCAN+rVV10 without spin, by our plane-wave PAW DFT code. That relaxed the cell's atoms again at its volume, to 0.003 eV/Å, and found its force constants by perturbation theory, at 500 eV and Γ. They were interpolated to 4×4×4 wavevectors, with the long-ranged forces of the Born charges. A mode's diffusivity sums its couplings to the others by the heat flux, and we gave that sum's delta function a Gaussian's standard deviation of 1.4 meV, which is four spacings of the lower half of the modes. The modes have Bose–Einstein statistics, and the structure is frozen at every temperature. Anharmonicity, the long free paths of sound waves, any electrons' heat and a film's interfaces are left out.", "known_error": "It usually reads low, and it failed its check on films. For about 55 bulk oxide glasses at room temperature, it gave a median 0.8 of the measured value, and 0.65 to 1.1 for eight in ten. About a quarter of those were measured as diffusivities, which we multiplied by our own heat capacities. For 19 oxide and nitride films the median was 0.8 too, but that range was 0.5 to 1.6, and it predicted the changes between one laboratory's films no better than assuming none. In–Zn and In–Ga–Zn oxides read 0.45 to 0.75, and no oxide of Hf or Zr could be checked. Other temperatures are nearly unchecked, and the cold values can be much lower still, as Si₃N₄'s was at 100 K.", "at_300_k_w_per_m_k": 1.03, "along_x_y_and_z_at_300_k_w_per_m_k": [0.907, 1.11, 1.07], "by_temperature_w_per_m_k": {"100 K": 0.409, "150 K": 0.635, "200 K": 0.807, "250 K": 0.935, "300 K": 1.03, "400 K": 1.15, "500 K": 1.22, "600 K": 1.27}}, "dielectric_response": {"method": "Perturbation theory in r²SCAN+rVV10 by our DFT code, on a shifted 2×2×2 mesh, with the ions' part from the harmonic modes at Γ. One soft mode can dominate that part in a cell.", "known_error": "These weren't themselves checked against measurements. In 356 oxide cells both constants were a median 2% above those of a method in VASP, whose static constant erred by about 25% against measured oxides. That one was 1.6 to 1.8 times too high for five of nine films with much La or Zr, and only 0.4 to 0.6 of the four highest measured constants, those of Nb₂O₅, SrTa₂O₆, LaLuO₃ and a bismuth borate.", "electronic_dielectric_constant": 3.05, "static_dielectric_constant": 8.41, "mean_born_charges_e": {"Al": 2.89, "O": -1.83, "W": 4.73}}, "run_times": ["r²SCAN+rVV10 relaxation, perturbation theory with a field and Allen–Feldman sums in our DFT code (104 atoms): 382 s on 16 vCPUs (AMD EPYC)."]}